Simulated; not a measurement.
{"formula": "ScCo6Si6", "space_group": "P6/mmm", "property": "plasma frequency and Fermi velocity", "method": {"name": "r²SCAN", "program": "The DFT code and BoltzTraP2 26.3.1", "known_error": "In our tests on 28 metals, its plasma frequencies missed the measured ones by 13% in the median and were mostly too high, most of all in the magnets Fe and FeSn, at 1.7 and 2.6 times the measured."}, "notes": ["BoltzTraP2 interpolated the bands from 750 irreducible k-points. The sums over the Fermi surface are at 300 K, without spin–orbit coupling. The plasma frequency is Drude's, unscreened. All electrons are taken to have one mean free path λ, which isn't calculated. Correlations that make electrons heavier are left out.", "The remaining notes are on the crystal's structure and ground state.", "r²SCAN puts the magnetic metals Cr, Fe and Co too low in energy beside many of their compounds, so one that has been made can seem unstable, most of all where that element is among its competing phases."], "structure": {"cell": {"a": 4.844, "c": 7.476}, "sites": [["Sc", "1a", 0, 0, 0], ["Co", "6i", 0.5, 0, 0.2503], ["Si", "2c", "1/3", "2/3", 0], ["Si", "2d", "1/3", "2/3", 0.5], ["Si", "2e", 0, 0, 0.3446]], "relaxed_in": "r²SCAN", "starting_structure": "a guess, made by putting other elements into another crystal's structure, and relaxing or resizing it with learned potentials"}, "values": {"plasma_frequency_eV": 3.71, "rms_fermi_velocity_1e5_m_per_s": 4.68, "resistivity_times_mean_free_path_1e-16_ohm_m2": 17.7, "lowest_plasma_frequency_eV": 2.03, "highest_plasma_frequency_eV": 5.74, "resistivity_times_mean_free_path_along_best_axis_1e-16_ohm_m2": 7.61, "resistivity_times_mean_free_path_along_worst_axis_1e-16_ohm_m2": 52.8}, "ground_state": {"method": "r²SCAN", "program": "dft", "energy_above_hull_meV_per_atom": 101, "magnetic_order": "none"}, "notes_on_the_results": {"notes": ["The plasma frequency is 2.03 eV in the ab plane and 5.74 along c, with a root mean square of 3.71. On their own k-mesh, these sums have 0.28 states per eV and atom at the Fermi level.", "The resistivity times λ is 52.8 × 10⁻¹⁶ Ω m² in the ab plane and 7.61 along c, with a harmonic mean of 17.7."]}, "run_times": {"this_property": ["r²SCAN single point with band energies (13 atoms, 384 k-points, bands at 56 k-points): 25 s on 4 vCPUs (Intel Xeon).", "r²SCAN single point with band energies, 6 runs (13 atoms, 384 k-points): from 7 s (bands at 280 k-points) to 42 s (bands at 320 k-points) on 16 vCPUs, summing to 1.9 min.", "BoltzTraP2, band interpolation and Boltzmann transport, 4 runs (13 atoms): from 3 s (7 bands, 56 irreducible k-points) to 8 s (8 bands, 750 irreducible k-points) on 4 vCPUs (Intel Xeon), summing to 18 s.", "Together these used 34 vCPU-minutes."]}}